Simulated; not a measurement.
{"material": "amorphous SiO₂/largely crystalline HfO₂ with an oxide layer of 50% Al and 50% Ce, at 10.9×10¹⁴ cations/cm²", "family": "thinner and thicker dipole layers between amorphous silica and largely crystalline hafnia", "design": {"dopant": "Al", "codopant": "Ce", "share": 50, "cations": 12}, "added_cations_1e14_per_cm2": {"Al": 5.44, "Ce": 5.44}, "method": "Learned potentials made this structure. NEP89 quenched the two films, and PET-MAD relaxed them, and then, with every mass set to 25 u, melted the middle of the stack at 5000 K, held it at 3200 K for 4.5 ps, cooled it to 1400 K in 9 ps and then to 100 K, and relaxed it. r²SCAN at 500 eV (PAW, Γ point, dipole correction) then relaxed it for up to 12 steps, towards 0.12 eV/Å. Atoms tagged 0 stayed where the potentials put them, and those tagged 2 moved as one body. The undoped stacks' and crystalline oxides' values were calculated beforehand in the DFT code, with the same PAW files. A threshold shift is the vacuum step of a blank, which is the same stack with a layer of HfO₂, less this stack's. The blank's layer has as many cations as this one. What HSE06 adds to the blank is taken from a blank with eight. No cell was tested for whether bonds still join the silica to the hafnia.", "check_against_measurements": "At this dose the method failed its check. With La, Al and Y, mean shifts from the blank were 0.37 V off, where predicting no shift gives 0.29, though the three came out in the measured order. From the stack with no layer, which wasn't the check's zero, they were 0.20 V off. The measured values were interpolated or scaled from other doses, and the other elements and quantities are unchecked at this one. Measured with Al alone, in other stacks: +40 mV for each 10¹⁴/cm² (Suarez-Segovia et al., IEEE Electron Device Letters), and +0.12 V for 0.56 nm of its oxide (Zheng et al., IEEE Transactions on Electron Devices, 2022). No measured shift was compared for Ce.", "limits": "There is no silicon channel, gate metal or fixed charge, and the layer was put at the interface by hand. The potentials have no explicit long-range electrostatics. PET-MAD's energies favour large dipoles more than r²SCAN's do, so it probably exaggerates differences between layers. The slab's free faces can set its gap. The melt's height is fixed by an assumed volume for each oxide, which the added thickness mostly repeats.", "note": "This is one small glass. Its step scatters from glass to glass by 0.6 to 1.2 V, depending on the layer, so only the mean of many is a prediction. A state's shares are as the DFT code divides it among the atoms, and another division would give other shares.", "zero_of_the_shifts": "The blank only adds HfO₂ to HfO₂, which should shift nothing, yet its vacuum step lies 0.41 ± 0.05 V from that of the stack with no layer, for an unknown cause. So the zero of these shifts is unsure by about that much, and those from the blank were mostly more negative than the measured ones.", "threshold_shift_of_all_cells_V": {"mean": -0.475, "standard_error": 0.065, "cells": 122, "mean_from_the_stack_with_no_layer": -0.058}, "r2SCAN": {"vacuum_step_hafnia_less_silica_eV": -1.403, "slab_gap_eV": 1.216, "highest_filled_state_shares": {"O": 0.95, "Si": 0.0, "Hf": 0.04, "Ce": 0.01, "Al": 0.01}, "lowest_empty_state_shares": {"O": 0.04, "Si": 0.0, "Hf": 0.0, "Ce": 0.96, "Al": 0.0}, "threshold_shift_V": -0.919, "largest_force_left_eV_per_angstrom": 0.207, "dopants": {"Al": {"effective_coordination_number": 4.17, "oxygen_bond_angstrom": 1.814, "share_of_its_oxygens_on_Si": 0.14, "share_of_its_oxygens_on_Hf": 0.48}, "Ce": {"effective_coordination_number": 5.79, "oxygen_bond_angstrom": 2.28, "share_of_its_oxygens_on_Si": 0.39, "share_of_its_oxygens_on_Hf": 0.36}}, "Si_O_Si_bridges": 42, "oxygens_on_one_Si": 12, "O_O_bonds": 0}, "structure_from_the_learned_potentials": {"cell_angstrom": [10.5, 10.5, 30.0], "elements": "O O O O O Si Si O Si Si Si Si O O O O O O Si O O O Si O Si Si O Si Si O O O O O O Si O O O O Si O O O O Si Si Si O O O Si Si Si O O O O O O O Si O O O Si O O Si Si O O Hf Hf O Hf Hf O Hf O O O O O Hf O O O O Hf O O Hf Hf Hf Hf Hf O Hf O O Hf Hf O O O O O O O O Hf O O Hf O Hf O O O O O Hf O O Hf O O O O O Hf O O O O Hf O Hf O O O Hf O Ce O O O O O O Al Al O O O O Al O O O Al O Ce Ce Al Al O O Ce O O Ce O O O Ce", "tags": "111000101010110100111100010011000101110011101011010100111101110001110000212121122211121111122121111122212111222222222221211111122122211121121222111111111111111111111111111111111", "positions_angstrom": [[7.832, 0.392, 10.218], [1.325, 7.762, 9.748], [5.334, 10.074, 16.956], [3.056, 2.138, 5.198], [9.836, 2.84, 7.491], [6.588, 8.017, 8.447], [8.853, 4.831, 10.925], [6.633, 6.939, 7.243], [2.809, 8.213, 9.263], [5.746, 5.693, 6.755], [5.899, 4.459, 10.773], [9.728, 3.36, 5.936], [9.663, 9.147, 10.44], [0.794, 7.331, 15.099], [7.892, 8.933, 8.293], [3.493, 7.73, 14.411], [4.562, 0.267, 6.365], [6.863, 2.815, 7.431], [5.115, 7.312, 10.968], [9.618, 3.64, 10.126], [7.272, 1.566, 12.761], [6.392, 7.618, 9.997], [1.737, 2.535, 6.032], [1.404, 1.349, 7.108], [3.181, 6.99, 6.611], [0.726, 6.245, 9.908], [0.522, 5.616, 8.44], [4.098, 9.515, 7.232], [9.878, 8.96, 12.149], [4.851, 9.846, 14.078], [2.936, 9.624, 8.383], [5.341, 8.984, 8.121], [10.031, 4.957, 6.061], [0.815, 9.515, 12.656], [1.696, 6.51, 6.21], [0.008, 2.49, 10.82], [9.469, 5.34, 14.771], [8.838, 7.566, 15.768], [3.284, 7.019, 8.245], [5.412, 4.876, 8.117], [5.0, 8.217, 13.996], [0.615, 1.636, 9.59], [4.878, 5.721, 10.771], [1.871, 3.975, 6.8], [1.108, 3.094, 11.804], [6.883, 3.196, 5.836], [1.988, 4.425, 12.056], [4.668, 3.78, 13.302], [3.531, 8.483, 6.109], [3.485, 3.87, 12.203], [0.426, 2.668, 5.076], [9.799, 6.922, 14.542], [5.512, 3.273, 8.231], [0.095, 1.511, 8.063], [9.767, 6.163, 10.638], [7.363, 4.992, 10.315], [1.803, 5.394, 10.765], [6.067, 5.084, 17.26], [6.562, 4.777, 5.706], [6.157, 7.629, 15.008], [8.57, 9.837, 12.619], [8.778, 9.934, 9.239], [9.449, 0.382, 7.965], [4.343, 6.039, 6.031], [8.344, 2.953, 5.228], [8.214, 0.679, 11.793], [5.509, 3.148, 9.847], [5.436, 7.69, 12.502], [0.892, 5.282, 6.901], [4.426, 1.811, 5.989], [4.299, 2.592, 7.412], [5.72, 2.302, 5.141], [7.399, 1.839, 24.494], [0.538, 2.959, 20.718], [2.146, 0.696, 24.914], [0.438, 8.102, 20.738], [3.898, 1.846, 24.494], [5.638, 9.401, 21.354], [9.237, 0.397, 19.44], [2.143, 5.949, 24.922], [0.395, 3.099, 22.915], [9.146, 8.389, 24.863], [1.199, 3.969, 16.111], [9.125, 9.594, 21.017], [3.896, 3.474, 20.626], [5.65, 0.695, 24.917], [2.087, 4.412, 21.238], [7.56, 7.0, 18.813], [9.277, 1.858, 20.94], [7.395, 2.954, 20.806], [5.092, 7.555, 17.711], [0.393, 5.624, 23.107], [3.893, 7.099, 24.491], [2.274, 0.328, 19.729], [9.146, 9.757, 23.385], [1.706, 2.263, 17.198], [7.275, 8.289, 20.643], [0.153, 4.411, 19.311], [9.012, 5.626, 19.618], [5.7, 4.156, 21.362], [9.143, 5.947, 24.924], [0.395, 1.842, 24.494], [5.647, 9.76, 23.389], [5.237, 1.962, 20.205], [5.645, 5.951, 24.921], [2.189, 9.47, 21.328], [5.624, 7.043, 20.397], [2.356, 1.88, 20.968], [7.398, 0.374, 23.096], [5.645, 3.137, 24.869], [9.146, 3.134, 24.877], [2.145, 9.763, 23.385], [2.142, 8.39, 24.857], [0.395, 8.35, 22.904], [7.396, 7.096, 24.494], [0.395, 0.377, 23.099], [9.145, 4.506, 23.402], [7.405, 3.097, 22.915], [5.642, 8.392, 24.863], [0.702, 9.481, 19.275], [3.896, 8.351, 22.905], [9.153, 9.596, 17.759], [2.004, 5.464, 19.085], [0.114, 6.909, 18.98], [3.262, 1.103, 18.182], [5.674, 0.852, 18.616], [5.976, 3.976, 12.324], [7.4, 8.346, 22.907], [3.895, 5.623, 23.108], [8.499, 4.148, 16.821], [3.899, 0.377, 23.101], [5.646, 4.511, 23.399], [2.147, 3.137, 24.869], [6.018, 2.239, 17.204], [9.004, 4.346, 21.274], [7.606, 1.644, 19.11], [0.394, 7.098, 24.491], [2.459, 3.491, 18.727], [3.998, 8.156, 20.863], [9.144, 0.69, 24.915], [9.071, 7.072, 21.005], [7.398, 5.623, 23.108], [2.143, 4.51, 23.398], [3.897, 3.099, 22.912], [7.27, 8.668, 17.023], [1.647, 5.212, 13.42], [0.114, 10.049, 15.46], [6.99, 9.696, 19.135], [2.468, 9.086, 16.756], [9.601, 7.555, 13.039], [4.577, 2.324, 13.997], [8.19, 2.993, 13.387], [9.486, 0.929, 15.591], [2.201, 6.374, 17.321], [9.578, 1.577, 11.764], [10.22, 1.978, 16.824], [4.122, 5.209, 19.385], [5.579, 6.152, 18.718], [0.58, 1.464, 19.159], [8.714, 4.352, 12.442], [7.803, 0.289, 15.674], [9.907, 3.709, 15.788], [4.613, 4.953, 14.442], [6.947, 5.443, 15.283], [2.07, 9.922, 14.505], [4.045, 8.942, 17.536], [7.069, 3.61, 17.675], [7.401, 4.287, 19.295], [2.317, 1.188, 15.536], [5.927, 1.11, 15.001], [3.852, 9.412, 19.272], [3.812, 8.177, 10.53], [2.534, 5.784, 15.253], [2.24, 7.061, 20.482], [7.001, 3.474, 14.655], [9.434, 2.427, 14.536], [0.442, 8.365, 17.164]]}, "structure_after_r2SCAN": {"cell_angstrom": [10.5, 10.5, 30.0], "elements": "O O O O O Si Si O Si Si Si Si O O O O O O Si O O O Si O Si Si O Si Si O O O O O O Si O O O O Si O O O O Si Si Si O O O Si Si Si O O O O O O O Si O O O Si O O Si Si O O Hf Hf O Hf Hf O Hf O O O O O Hf O O O O Hf O O Hf Hf Hf Hf Hf O Hf O O Hf Hf O O O O O O O O Hf O O Hf O Hf O O O O O Hf O O Hf O O O O O Hf O O O O Hf O Hf O O O Hf O Ce O O O O O O Al Al O O O O Al O O O Al O Ce Ce Al Al O O Ce O O Ce O O O Ce", "tags": "111000101010110100111100010011000101110011101011010100111101110001110000212121122211121111122121111122212111222222222221211111122122211121121222111111111111111111111111111111111", "positions_angstrom": [[7.766, 0.443, 10.128], [1.269, 7.836, 9.68], [5.223, 10.353, 16.653], [3.056, 2.138, 5.198], [9.836, 2.84, 7.491], [6.588, 8.017, 8.447], [8.783, 4.94, 10.782], [6.633, 6.939, 7.243], [2.779, 8.224, 9.239], [5.746, 5.693, 6.755], [5.843, 4.535, 10.656], [9.728, 3.36, 5.936], [9.656, 9.25, 10.375], [0.725, 7.447, 14.922], [7.892, 8.933, 8.293], [3.439, 7.846, 14.234], [4.562, 0.267, 6.365], [6.863, 2.815, 7.431], [5.078, 7.357, 10.907], [9.626, 3.769, 10.031], [7.147, 1.667, 12.619], [6.392, 7.663, 10.001], [1.737, 2.535, 6.032], [1.404, 1.349, 7.108], [3.181, 6.99, 6.611], [0.638, 6.341, 9.858], [0.522, 5.616, 8.44], [4.098, 9.515, 7.232], [9.858, 9.118, 12.049], [4.765, 9.991, 13.861], [2.936, 9.624, 8.383], [5.341, 8.984, 8.121], [10.031, 4.957, 6.061], [0.792, 9.704, 12.517], [1.696, 6.51, 6.21], [-0.049, 2.599, 10.761], [9.321, 5.541, 14.557], [8.8, 7.805, 15.569], [3.284, 7.019, 8.245], [5.412, 4.876, 8.117], [4.934, 8.364, 13.854], [0.575, 1.675, 9.597], [4.813, 5.786, 10.643], [1.871, 3.975, 6.8], [1.055, 3.146, 11.776], [6.883, 3.196, 5.836], [1.885, 4.514, 12.016], [4.585, 3.914, 13.158], [3.531, 8.483, 6.109], [3.41, 4.043, 12.069], [0.426, 2.668, 5.076], [9.724, 7.106, 14.381], [5.512, 3.273, 8.231], [0.095, 1.511, 8.063], [9.64, 6.304, 10.501], [7.3, 5.037, 10.149], [1.668, 5.517, 10.779], [5.972, 5.332, 17.006], [6.562, 4.777, 5.706], [6.089, 7.826, 14.889], [8.55, 9.986, 12.54], [8.744, 9.975, 9.192], [9.449, 0.382, 7.965], [4.343, 6.039, 6.031], [8.344, 2.953, 5.228], [8.123, 0.783, 11.683], [5.472, 3.152, 9.841], [5.432, 7.722, 12.432], [0.892, 5.282, 6.901], [4.426, 1.811, 5.989], [4.299, 2.592, 7.412], [5.72, 2.302, 5.141], [7.308, 2.29, 24.168], [0.445, 3.333, 20.458], [2.055, 1.146, 24.588], [0.33, 8.559, 20.409], [3.807, 2.297, 24.168], [5.545, 9.82, 21.014], [9.131, 0.926, 18.926], [2.052, 6.4, 24.596], [0.304, 3.55, 22.589], [9.055, 8.84, 24.537], [0.957, 4.215, 15.998], [9.092, 10.037, 20.543], [3.817, 3.843, 20.345], [5.56, 1.146, 24.591], [1.99, 4.816, 20.916], [7.506, 7.415, 18.487], [9.129, 2.27, 20.536], [7.258, 3.383, 20.503], [5.023, 7.827, 17.472], [0.302, 6.075, 22.781], [3.802, 7.55, 24.166], [2.24, 0.683, 19.489], [9.055, 10.208, 23.059], [1.538, 2.585, 17.048], [7.219, 8.778, 20.331], [0.048, 4.762, 19.037], [8.922, 6.031, 19.364], [5.605, 4.582, 21.053], [9.052, 6.398, 24.598], [0.304, 2.293, 24.169], [5.556, 10.211, 23.063], [5.244, 2.389, 19.898], [5.554, 6.402, 24.595], [2.092, 9.869, 21.024], [5.617, 7.426, 20.131], [2.304, 2.28, 20.696], [7.307, 0.825, 22.77], [5.554, 3.588, 24.543], [9.056, 3.585, 24.551], [2.054, 10.214, 23.059], [2.052, 8.841, 24.532], [0.304, 8.801, 22.579], [7.305, 7.547, 24.168], [0.304, 0.828, 22.773], [9.054, 4.957, 23.076], [7.314, 3.548, 22.59], [5.551, 8.842, 24.538], [0.763, 9.822, 18.861], [3.806, 8.802, 22.579], [9.1, 9.871, 17.481], [1.898, 5.841, 18.887], [0.043, 7.262, 18.728], [3.286, 1.488, 17.975], [5.462, 1.2, 18.286], [5.917, 4.112, 12.221], [7.31, 8.797, 22.581], [3.804, 6.074, 22.782], [8.371, 4.373, 16.585], [3.808, 0.828, 22.775], [5.555, 4.962, 23.073], [2.057, 3.587, 24.543], [5.82, 2.539, 16.844], [8.9, 4.759, 20.973], [7.51, 2.217, 18.614], [0.303, 7.549, 24.165], [2.398, 3.875, 18.44], [3.947, 8.469, 20.564], [9.054, 1.141, 24.589], [8.974, 7.503, 20.716], [7.307, 6.074, 22.782], [2.052, 4.96, 23.072], [3.807, 3.55, 22.586], [7.193, 8.942, 16.766], [1.529, 5.243, 13.398], [0.088, 10.275, 15.188], [6.915, 10.187, 18.804], [2.452, 9.396, 16.387], [9.573, 7.701, 12.869], [4.419, 2.444, 13.798], [8.118, 3.091, 13.204], [9.416, 1.096, 15.42], [2.14, 6.752, 17.12], [9.43, 1.766, 11.694], [10.017, 2.024, 16.803], [4.029, 5.612, 19.149], [5.548, 6.447, 18.498], [0.574, 1.827, 18.955], [8.623, 4.474, 12.298], [7.738, 0.46, 15.453], [9.746, 4.003, 15.534], [4.551, 5.08, 14.302], [6.818, 5.57, 15.084], [2.077, 10.3, 14.276], [3.973, 9.191, 17.25], [7.013, 3.762, 17.504], [7.24, 4.766, 19.022], [2.161, 1.564, 15.381], [5.859, 1.316, 14.788], [3.772, 9.722, 18.962], [3.762, 8.218, 10.52], [2.486, 6.013, 15.12], [2.151, 7.466, 20.223], [6.911, 3.554, 14.462], [9.371, 2.613, 14.398], [0.401, 8.656, 16.899]]}, "run_times": ["melt and quench of 2 cells with the learned potential PET-MAD, 64 runs (177 atoms): 2,208 to 4,843 s each on 4 vCPUs (AMD EPYC, Intel Xeon).", "r²SCAN relaxation, 127 runs (177 atoms): 506 to 12,526 s each on 16 vCPUs (AMD EPYC, Intel Xeon).", "HSE06 single point, 4 runs (177 atoms): 598 to 713 s each on 16 vCPUs (AMD EPYC).", "r²SCAN relaxation, with no result as it passed its time limit: 21,604 s on 16 vCPUs (AMD EPYC)."]}